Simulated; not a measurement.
{"title": "On fluorinated α-Al₂O₃(0001), with 15.3 F per nm², BCl₃ hands one Cl to one Al atom, and leaves with one of the surface's halogen atoms", "sort": "barrier of a ligand exchange", "process": "A model of a step in thermal atomic layer etching. Materials and reagents are varied systematically, so this pair needn't be a known or workable etch.", "equation": "F* + BCl₃ → Cl* + BFCl₂", "notation": "A star marks what is bound to the surface. Each gas is the one written molecule, though some would condense or form dimers, as those of Al and Ga do strongly.", "surface": "fluorinated α-Al₂O₃(0001), with 15.3 F per nm². The reacting atom is one of the top Al atoms, chosen for its bonds to F. It starts with 3 O and 3 F as neighbours, of which no F is terminal. Only paths that hand the ligand to that atom were searched.", "series": [{"series": "On fluorides and fluorinated surfaces, BCl₃ hands one Cl to a metal atom, and leaves with one of the surface's halogen atoms", "what_changes": "the surface", "here": "fluorinated α-Al₂O₃(0001), with 15.3 F per nm²"}, {"series": "On surfaces of Al₂O₃ that end in a halide, BCl₃ hands one Cl to a metal atom, and leaves with one of the surface's halogen atoms", "what_changes": "the face or the site", "here": "fluorinated α-Al₂O₃(0001), with 15.3 F per nm²"}, {"series": "On fluorinated α-Al₂O₃(0001), with 15.3 F per nm², a reagent hands one Cl to one Al atom, and leaves with one of the surface's halogen atoms", "what_changes": "the reagent", "here": "BCl₃"}, {"series": "On fluorinated α-Al₂O₃(0001), with 15.3 F per nm², MCl₃ hands one Cl to one Al atom, and leaves with one of the surface's halogen atoms", "what_changes": "the central atom M", "here": "B"}, {"series": "On fluorinated α-Al₂O₃(0001), with 15.3 F per nm², a compound of B hands one Cl to one Al atom, and leaves with one of the surface's halogen atoms", "what_changes": "the ligands that stay", "here": "BCl₃"}, {"series": "On fluorinated α-Al₂O₃(0001), with 15.3 F per nm², BCl₃ hands one Cl after another to one Al atom", "what_changes": "the number that the atom has already", "here": 0}, {"series": "On fluorinated α-Al₂O₃(0001), with 15.3 F per nm², BL₃ hands one L to one Al atom, and leaves with one of the surface's halogen atoms", "what_changes": "the ligand L", "here": "Cl"}], "method": {"slab": "The slab was cut from the bulk crystal, with 4 Al–O₃–Al layers, of which the lowest is held. Each outer Al and its three O were replaced by three F. Its back has the same ending, which is held too. For this record DFT relaxed all but the 28 held atoms of the slab's 126 (Al₄₂O₄₂F₄₂), in a periodic cell of 12.58 by 12.58 Å at 120° (1.37 nm²) that is 22.5 Å high.", "dft": "Plane-wave PAW DFT, with a cutoff of 570 eV (around which the plane waves fade out), the Γ point alone, Gaussian smearing of 0.02 eV and a dipole correction. Each gas is one molecule in a box, at the same cutoff. Structures were converged on r²SCAN+rVV10's own forces, to 0.03 eV/Å unless a doubt says otherwise, by our optimiser, in which a learned potential only chooses the next point. Each energy is then a single point with a search for lower electronic states, magnetic ones included. The values in HSE06-D3(BJ), rev-vdW-DF2, RPBE and ωB97M-V are such single points on r²SCAN+rVV10's structures, and not those methods' own minima or saddles. RPBE has no dispersion term, so can put a state that dispersion binds, as it does a large adsorbed molecule, far too high.", "search": "Paths were searched with the potential PET-MAD (PET-MAD-S 1.6, learned from r²SCAN without spin), with D3(BJ) added. From 48 choices of reacting atoms it relaxed 193 poses with the bonds half made, tried to climb from 12 of them to saddles, and drove the bonds from 20 other starts, and found 32 paths, repeats included. The choices were of these sorts: B goes to a bridging F of the same Al atom; B goes to a bridging F that isn't bonded to that Al atom. 3 of the lowest paths were then tried in DFT. The record gives one that runs downhill from the gas if there is one, and otherwise the lowest, preferring those without side reactions. Each saddle has a negative curvature in DFT, and was followed down on both sides. A lower path, or another reaction altogether, may exist. Any barrier between the gas and the path's start wasn't searched for in DFT. Where a path's products lie above its saddle, it was ranked mostly by their energy in the potential. The potential also searched for deeper bound states, from about 30 starts in which the ligand had already passed. By the potential, none was deep enough for its rise to the products to exceed the path's largest.", "zero_point_terms": "They are harmonic, from the vibrations of 16 atoms at and around the reacting bonds, with all the others held.", "warnings": "The optimiser's points go through the program's interface for dynamics, which can warn of a trajectory's energy whenever the search jumps to an unrelated structure. A real change of electronic state at a given structure shows against its single point, and is then listed as a doubt."}, "known_errors": ["This sort missed our check against the temperatures at which chlorosilanes begin to exchange Cl for F on fluoride powders, which tests only an order. Over 14 cases, the path's highest point over the free reagent in r²SCAN+rVV10 put 16 of 22 like pairs (73%) in the measured order, where the mark was 75% and chance gives 50%. No other reagent or sort of surface was tested. Si(CH₃)₄, which doesn't react, lay above SiCl₄ on 5 of the 5 fluorides that have both values, where the mark was 5 of 6. No single step's measured barrier was found.", "A search with twice the effort and another seed led DFT to a highest saddle or a product over 0.1 eV lower in 8 of 28 repeated cases (by up to 1.19 eV), and to another sort of outcome in 3. On bare oxides alone, it found a lower one in 4 of 7. A finer k-mesh changed 14 cases' energies by 0.003 eV on average (0.4% of their mean size), and by at most 0.01.", "Molecules and crystals passed our check of the changes between like cases, against measured or tabulated enthalpies, which include the vibrations that these energies lack. r²SCAN+rVV10's mean errors, with their shares of the enthalpies' mean size, were 0.17 eV (5%) for 19 sublimations of halides, 0.10 eV (9%) for 13 gaseous dimers and adducts, 0.31 eV (33%) for 9 gas reactions that each exchange two to four F for Cl (half of it from InF₃ alone) and 0.33 eV (35%) for 4 reactions that form gaseous acetylacetonates. In the first two groups its values mostly lie above the enthalpies. On r²SCAN+rVV10's structures the four shares were 4, 8, 50 and 52% in HSE06-D3(BJ); 11, 10, 39 and 46% in rev-vdW-DF2; 43, 42, 41 and 53% in RPBE; 4, 5, 35 and 24% in ωB97M-V.", "Energies are electronic ones, extrapolated to no smearing, with no zero-point, thermal or entropy terms and no spin–orbit coupling. They hold for this slab and coverage, and the slab's size wasn't varied for this case."], "doubts": ["Its metal atoms are sixfold, under a closed layer of bridging F, so it's probably far less reactive than a rough fluorinated surface.", "Some of these results are doubtful; see the notes after them."], "reacting_bonds": {"site_and_mechanism": "B goes to a bridging F of the same Al atom", "bonds_to_form": ["Cl129–Al104", "B127–F120"], "bonds_to_break": ["B127–Cl129"], "bonds_free_to_break_or_stay": ["F120–Al92", "F120–Al104"]}, "outcome": "One saddle was found on the path.", "values": [{"quantity": "barrier", "definition": "The energy of the saddle less that of the path's start.", "eV": {"r²SCAN+rVV10": 2.72, "HSE06-D3(BJ)": 2.76, "rev-vdW-DF2": 2.61, "RPBE": 2.73, "ωB97M-V": 2.66}, "agreement": "The slab's 4 methods with dispersion span 0.15 eV, or 6% of r²SCAN+rVV10's value.", "zero_point_term_to_add_eV": {"r²SCAN+rVV10": -0.02}}, {"quantity": "saddle's energy from the gas", "definition": "The energy of the saddle less that of the reactants apart. It's negative where the saddle lies below the gas's level.", "eV": {"r²SCAN+rVV10": 2.42, "HSE06-D3(BJ)": 2.37, "rev-vdW-DF2": 2.35, "RPBE": 2.91, "ωB97M-V": 2.33}, "agreement": "The slab's 4 methods with dispersion agree on the sign, and span 0.09 eV, or 4% of r²SCAN+rVV10's value. RPBE, without dispersion, has the same sign as r²SCAN+rVV10.", "zero_point_term_to_add_eV": {"r²SCAN+rVV10": -0.01}}, {"quantity": "reverse barrier", "definition": "The energy of the saddle less that of the path's end.", "eV": {"r²SCAN+rVV10": 0.63, "HSE06-D3(BJ)": 0.66, "rev-vdW-DF2": 0.75, "RPBE": 1.21, "ωB97M-V": 0.67}, "agreement": "The slab's 4 methods with dispersion span 0.12 eV, or 19% of r²SCAN+rVV10's value.", "zero_point_term_to_add_eV": {"r²SCAN+rVV10": -0.01}}, {"quantity": "largest rise", "definition": "Each method's own largest rise from one state to a later one, between the reactants and the products, among the states that it calculated. In r²SCAN+rVV10 it's from the path's start to the saddle.", "eV": {"r²SCAN+rVV10": 2.72, "HSE06-D3(BJ)": 2.76, "rev-vdW-DF2": 2.61, "RPBE": 2.91, "ωB97M-V": 2.66}, "agreement": "The slab's 4 methods with dispersion span 0.15 eV, or 6% of r²SCAN+rVV10's value.", "zero_point_term_to_add_eV": {"r²SCAN+rVV10": -0.02}}, {"quantity": "adsorption energy", "definition": "The energy of the path's start less that of the reactants apart. It's negative where the gas binds, before it reacts. Only places near the reacting sites were searched.", "eV": {"r²SCAN+rVV10": -0.3, "HSE06-D3(BJ)": -0.38, "rev-vdW-DF2": -0.26, "RPBE": 0.18, "ωB97M-V": -0.32}, "agreement": "The slab's 4 methods with dispersion agree on the sign, and span 0.12 eV, or 40% of r²SCAN+rVV10's value. RPBE, without dispersion, has the opposite sign to r²SCAN+rVV10.", "zero_point_term_to_add_eV": {"r²SCAN+rVV10": 0.01}}, {"quantity": "reaction energy", "definition": "The energy of the products apart less that of the reactants apart. It's negative where the step releases energy. The surface after was relaxed from this path's end, and may not be in its lowest form.", "eV": {"r²SCAN+rVV10": 2.26, "HSE06-D3(BJ)": 2.16, "rev-vdW-DF2": 1.95, "RPBE": 1.42, "ωB97M-V": 2.13}, "agreement": "The slab's 4 methods with dispersion agree on the sign, and span 0.31 eV, or 14% of r²SCAN+rVV10's value. RPBE, without dispersion, has the same sign as r²SCAN+rVV10.", "zero_point_term_to_add_eV": {"r²SCAN+rVV10": -0.01}}, {"quantity": "reaction energy before anything leaves", "definition": "The energy of the path's end less that of the reactants apart.", "eV": {"r²SCAN+rVV10": 1.79, "HSE06-D3(BJ)": 1.72, "rev-vdW-DF2": 1.6, "RPBE": 1.69, "ωB97M-V": 1.66}, "agreement": "The slab's 4 methods with dispersion agree on the sign, and span 0.19 eV, or 11% of r²SCAN+rVV10's value. RPBE, without dispersion, has the same sign as r²SCAN+rVV10.", "zero_point_term_to_add_eV": {"r²SCAN+rVV10": 0.01}}, {"quantity": "desorption energy of what leaves", "definition": "The energy of the products apart less that of the path's end. It includes the surface's relaxation afterwards, and no barrier to it was searched for.", "eV": {"r²SCAN+rVV10": 0.47, "HSE06-D3(BJ)": 0.44, "rev-vdW-DF2": 0.35, "RPBE": -0.27, "ωB97M-V": 0.47}, "agreement": "The slab's 4 methods with dispersion agree on the sign, and span 0.12 eV, or 26% of r²SCAN+rVV10's value. RPBE, without dispersion, has the opposite sign to r²SCAN+rVV10.", "zero_point_term_to_add_eV": {"r²SCAN+rVV10": -0.02}}, {"quantity": "reaction energy once the surface has settled", "definition": "The same equation's energy, with the surface after in the lowest form that a separate search found for the ligand on that atom. It was relaxed by DFT, at a cutoff of 570 eV throughout, and no path to it was calculated. This record's doubts don't cover that form.", "eV": {"r²SCAN+rVV10": 0.54, "rev-vdW-DF2": 0.55, "RPBE": 0.76, "HSE06-D3(BJ)": 0.41, "ωB97M-V": 0.45}, "agreement": "The slab's 4 methods with dispersion agree on the sign, and span 0.14 eV, or 26% of r²SCAN+rVV10's value. RPBE, without dispersion, has the same sign as r²SCAN+rVV10."}], "rate_constants": {"about": "log₁₀ of rates in s⁻¹ over one saddle at one site, by harmonic transition-state theory. Each takes its method's energies, and r²SCAN+rVV10's quantum vibrations of the atoms that the zero-point terms cover, with those under 50 cm⁻¹ raised to that. The spread is that of the methods with dispersion. It isn't the whole error, since tunnelling, other paths, anharmonic motion and the other atoms' entropy are left out. None is given where a barrier is too low for the theory, or from a molecule that the method binds by under 3kT. They haven't been checked against measurements, and aren't rates of growth or etching.", "tables": [{"of": "From the gas over the saddle. It's for a free site and an ideal gas at 1 Torr, and holds while adsorbed molecules mostly desorb again. None is given where they would mostly fill the site.", "rates": [{"celsius": 150, "log10_per_second": {"r²SCAN+rVV10": -27.8, "HSE06-D3(BJ)": -27.2, "rev-vdW-DF2": -26.9, "RPBE": -33.6, "ωB97M-V": -26.8}, "spread_in_decades": 1.0}, {"celsius": 250, "log10_per_second": {"r²SCAN+rVV10": -22.1, "HSE06-D3(BJ)": -21.6, "rev-vdW-DF2": -21.4, "RPBE": -26.8, "ωB97M-V": -21.3}, "spread_in_decades": 0.8}, {"celsius": 350, "log10_per_second": {"r²SCAN+rVV10": -18.2, "HSE06-D3(BJ)": -17.8, "rev-vdW-DF2": -17.6, "RPBE": -22.2, "ωB97M-V": -17.5}, "spread_in_decades": 0.7}]}, {"of": "From the path's start over the saddle. The molecule can desorb instead, so this doesn't rank gases by how readily they react.", "rates": [{"celsius": 150, "log10_per_second": {"r²SCAN+rVV10": -20.1, "HSE06-D3(BJ)": -20.6, "rev-vdW-DF2": -18.8, "RPBE": null, "ωB97M-V": -19.4}, "spread_in_decades": 1.8}, {"celsius": 250, "log10_per_second": {"r²SCAN+rVV10": -13.9, "HSE06-D3(BJ)": -14.3, "rev-vdW-DF2": -12.9, "RPBE": null, "ωB97M-V": -13.4}, "spread_in_decades": 1.4}, {"celsius": 350, "log10_per_second": {"r²SCAN+rVV10": -9.8, "HSE06-D3(BJ)": -10.1, "rev-vdW-DF2": -8.9, "RPBE": null, "ωB97M-V": -9.3}, "spread_in_decades": 1.2}]}, {"of": "Backwards from the path's end over the saddle. The molecule can desorb instead, so this doesn't rank gases by how readily they react.", "rates": [{"celsius": 150, "log10_per_second": {"r²SCAN+rVV10": 3.8, "HSE06-D3(BJ)": 3.4, "rev-vdW-DF2": 2.3, "RPBE": null, "ωB97M-V": 3.2}, "spread_in_decades": 1.5}, {"celsius": 250, "log10_per_second": {"r²SCAN+rVV10": 5.2, "HSE06-D3(BJ)": 4.9, "rev-vdW-DF2": 4.0, "RPBE": null, "ωB97M-V": 4.7}, "spread_in_decades": 1.2}, {"celsius": 350, "log10_per_second": {"r²SCAN+rVV10": 6.1, "HSE06-D3(BJ)": 5.8, "rev-vdW-DF2": 5.1, "RPBE": null, "ωB97M-V": 5.7}, "spread_in_decades": 1.0}]}]}, "states": {"about": "All of these are r²SCAN+rVV10's, unless a key names another method. An atom's number is its place in the cell, and a bonded neighbour is any atom within about 1.3 times the sum of the covalent radii, which at a saddle can be a mere contact. Energies count from the surface before the step, with any arriving gas far away. An imaginary wavenumber is from DFT's curvature along a direction that the optimiser's model gave, so its size is a lower limit. Stiff vibrations are the harmonic ones above 1300 cm⁻¹, of the atoms around the reacting bonds alone. A slab's gap and edges are those of the whole thin slab at its k-points, surface states and underside included, so they aren't the material's own. Where a molecule has no bound empty level, its LUMO is a state of its box. The dipole is the whole cell's, and is positive where its positive end is on top.", "in_order": [{"state": "the surface before the step", "is": "a minimum", "lengths_Å": {"F120–Al92": 1.84, "F120–Al104": 1.76}, "bonded_neighbours_Å": {"Al92": "F114 1.84, F120 1.84, F107 1.84, O79 1.88, O82 1.88, O76 1.88", "Al104": "F113 1.76, F116 1.76, F120 1.76, O79 1.92, O74 1.92, O73 1.92", "F120": "Al104 1.76, Al92 1.84"}, "bader_charges_e": {"Al92": 2.62, "Al104": 2.62, "F120": -0.89}, "gap_eV": {"r²SCAN+rVV10": 7.71, "HSE06-D3(BJ)": 8.7}, "band_edges_from_the_vacuum_eV": {"r²SCAN+rVV10": {"highest_filled": -9.32, "lowest_empty": -1.61}, "HSE06-D3(BJ)": {"highest_filled": -10.19, "lowest_empty": -1.5}}, "dipole_e_Å": -0.04}, {"state": "the arriving gas", "is": "a molecule of BCl₃", "lengths_Å": {"B127–Cl129": 1.74}, "bonded_neighbours_Å": {"B127": "Cl128 1.74, Cl129 1.74, Cl130 1.74", "Cl129": "B127 1.74"}, "bader_charges_e": {"B127": 2.12, "Cl129": -0.71}, "homo_lumo_gap_eV": {"r²SCAN+rVV10": 5.6, "HSE06-D3(BJ)": 6.52}}, {"state": "the path's start", "is": "a minimum", "energy_eV": -0.3, "lengths_Å": {"Cl129–Al104": 3.84, "B127–F120": 3.01, "B127–Cl129": 1.74, "F120–Al92": 1.85, "F120–Al104": 1.76}, "bonded_neighbours_Å": {"Al92": "F114 1.84, F107 1.85, F120 1.85, O76 1.88, O82 1.88, O79 1.88", "Al104": "F113 1.76, F116 1.76, F120 1.76, O74 1.92, O73 1.92, O79 1.92", "F120": "Al104 1.76, Al92 1.85", "B127": "Cl130 1.74, Cl128 1.74, Cl129 1.74", "Cl129": "B127 1.74"}, "bader_charges_e": {"Al92": 2.62, "Al104": 2.62, "F120": -0.89, "B127": 2.12, "Cl129": -0.7, "sum over the atoms from the gas": 0.02}, "gap_eV": {"r²SCAN+rVV10": 5.6, "HSE06-D3(BJ)": 6.55}, "dipole_e_Å": -0.05}, {"state": "the saddle", "is": "a saddle", "energy_eV": 2.42, "lengths_Å": {"Cl129–Al104": 2.21, "B127–F120": 1.48, "B127–Cl129": 2.13, "F120–Al92": 2.96, "F120–Al104": 1.94}, "angles_deg": {"B127–Cl129–Al104": 80, "F120–Al104–Cl129": 80, "Cl129–B127–F120": 93, "Al92–F120–B127": 132, "Al104–F120–B127": 108}, "imaginary_wavenumber_per_cm": 102, "bonded_neighbours_Å": {"Al92": "O79 1.75, O76 1.83, O82 1.86, F114 1.85, F107 1.85", "Al104": "F113 1.67, F116 1.70, F120 1.94, F122 1.97, Cl129 2.21, O74 2.27", "F120": "B127 1.48, Al104 1.94", "B127": "F120 1.48, Cl130 1.76, Cl128 1.76, Cl129 2.13", "Cl129": "B127 2.13, Al104 2.21"}, "bader_charges_e": {"Al92": 2.61, "Al104": 2.61, "F120": -0.89, "B127": 2.16, "Cl129": -0.69}, "gap_eV": {"r²SCAN+rVV10": 6.54, "HSE06-D3(BJ)": 7.36}, "dipole_e_Å": 0.18, "other_bonds_since_the_reactants": "Al104–F122 formed, and O73–Al104 and O79–Al104 parted"}, {"state": "the path's end", "is": "a minimum", "energy_eV": 1.79, "lengths_Å": {"Cl129–Al104": 2.06, "B127–F120": 1.34, "B127–Cl129": 3.55, "F120–Al92": 2.99, "F120–Al104": 2.83}, "bonded_neighbours_Å": {"Al92": "O79 1.75, O76 1.83, O82 1.86, F114 1.86, F107 1.87", "Al104": "F113 1.68, F116 1.71, F122 1.79, Cl129 2.06", "F120": "B127 1.34", "B127": "F120 1.34, Cl130 1.73, Cl128 1.73", "Cl129": "Al104 2.06"}, "bader_charges_e": {"Al92": 2.61, "Al104": 2.59, "F120": -0.86, "B127": 2.27, "Cl129": -0.8}, "gap_eV": {"r²SCAN+rVV10": 5.97, "HSE06-D3(BJ)": 7.16}, "dipole_e_Å": 0.44, "other_bonds_since_the_reactants": "Al104–F122 formed, and O73–Al104, O74–Al104, O79–Al104 and Al96–F122 parted"}, {"state": "the surface after the step", "is": "a minimum", "lengths_Å": {"Cl129–Al104": 2.05}, "bonded_neighbours_Å": {"Al92": "O79 1.75, O76 1.82, O82 1.86, F107 1.86, F114 1.86", "Al104": "F113 1.69, F116 1.71, F122 1.78, Cl129 2.05", "Cl129": "Al104 2.05"}, "bader_charges_e": {"Al92": 2.61, "Al104": 2.59, "Cl129": -0.8}, "gap_eV": {"r²SCAN+rVV10": 6.49, "HSE06-D3(BJ)": 7.53}, "band_edges_from_the_vacuum_eV": {"r²SCAN+rVV10": {"highest_filled": -8.24, "lowest_empty": -1.74}, "HSE06-D3(BJ)": {"highest_filled": -9.15, "lowest_empty": -1.62}}, "dipole_e_Å": 0.34, "other_bonds_since_the_reactants": "Al104–F122 formed, and O73–Al104, O74–Al104, O79–Al104 and Al96–F122 parted"}, {"state": "the leaving gas", "is": "a molecule of BCl₂F", "lengths_Å": {"B127–F120": 1.31}, "stiff_vibrations_per_cm": [1323], "bonded_neighbours_Å": {"F120": "B127 1.31", "B127": "F120 1.31, Cl128 1.74, Cl130 1.74"}, "bader_charges_e": {"F120": -0.84, "B127": 2.27}, "homo_lumo_gap_eV": {"r²SCAN+rVV10": 6.59, "HSE06-D3(BJ)": 7.53}}]}, "structures": {"about": "Positions in Å of the reacting groups and the atoms that hold them, with the vacuum along +z. The minima and saddles are r²SCAN+rVV10's. The slab is periodic in its plane, so two bonded atoms may be printed a cell apart.", "the path's start": "O73 13.69 0.96 10.24; O74 12.85 -1.44 10.24; O76 9.20 2.52 10.24; O79 11.19 0.48 10.24; O82 11.95 3.22 10.24; Al92 10.78 2.08 11.16; Al104 12.58 0.00 11.48; F107 10.65 3.51 12.31; F113 14.09 -0.32 12.31; F114 9.60 1.24 12.31; F116 11.54 -1.16 12.30; F120 12.09 1.47 12.31; F122 12.99 -3.20 12.31; B127 12.10 1.65 15.31; Cl128 10.44 2.15 15.44; Cl129 12.50 -0.05 15.31; Cl130 13.36 2.84 15.21", "the saddle": "O73 13.76 1.00 10.23; O74 12.89 -1.50 10.39; O76 9.17 2.53 10.22; O79 11.14 0.50 10.20; O82 11.97 3.20 10.22; Al92 10.75 2.03 10.99; Al104 12.90 -1.06 12.62; F107 10.83 3.30 12.32; F113 14.46 -0.51 12.37; F114 9.65 1.22 12.24; F116 11.25 -1.30 12.26; F120 12.41 0.76 13.08; F122 13.02 -3.01 12.37; B127 12.39 0.86 14.56; Cl128 10.77 1.05 15.20; Cl129 12.93 -1.19 14.82; Cl130 13.71 1.85 15.16", "the path's end": "O73 13.74 1.00 10.22; O74 12.88 -1.54 10.20; O76 9.17 2.53 10.23; O79 11.13 0.50 10.21; O82 11.97 3.20 10.23; Al92 10.76 2.02 10.98; Al104 13.09 -1.48 13.21; F107 10.83 3.32 12.33; F113 14.21 -0.49 12.43; F114 9.66 1.23 12.26; F116 11.61 -1.24 12.40; F120 12.32 1.23 13.41; F122 13.18 -3.12 12.49; B127 12.14 1.84 14.59; Cl128 10.63 1.64 15.40; Cl129 13.17 -1.49 15.26; Cl130 13.45 2.77 15.23"}, "notes_on_the_results": {"doubts": ["By the surface after the step, Al104 has lost 3 further bonds and risen 1.8 Å. So this path also pulls that atom from its site, and says little about the step at a more open one.", "This path leaves the surface 1.72 eV above its lowest form, so its reaction energy, and any rise to its products, overstate what the exchange has to cost."]}, "run_times": ["search for a molecule's low forms with the learned potential OrbMol-v2, 2 runs (4 atoms): 10 to 11 s each on 8 vCPUs (AMD EPYC).", "search for the step's paths with the learned potential PET-MAD and D3(BJ) (130 atoms): 1,288 s on 16 vCPUs (Intel Xeon).", "r²SCAN+rVV10 relaxation, with the learned potential PET-MAD choosing the steps, 5 runs (126 to 130 atoms): 30 to 46 s each on 16 vCPUs (AMD EPYC).", "r²SCAN+rVV10 single point, with a search for lower electronic states, 8 runs (126 to 130 atoms): 41 to 59 s each on 16 vCPUs (AMD EPYC).", "r²SCAN+rVV10 relaxation of a molecule in the DFT code, with the learned potential PET-MAD choosing the steps, 3 runs (4 atoms): 17 to 26 s each on 8 vCPUs (AMD EPYC).", "r²SCAN+rVV10 single point of a molecule in the DFT code, with a search for lower electronic states, 5 runs (4 atoms): 17 to 38 s each on 8 vCPUs (AMD EPYC).", "r²SCAN+rVV10 search for saddles and their ends in the DFT code, with the learned potential PET-MAD choosing the steps (130 atoms): 512 s on 16 vCPUs (AMD EPYC).", "rev-vdW-DF2 single point of a molecule in the DFT code, with a search for lower electronic states, 4 runs (4 atoms): 12 to 36 s each on 8 vCPUs (AMD EPYC).", "RPBE single point of a molecule in the DFT code, with a search for lower electronic states, 4 runs (4 atoms): 7 to 18 s each on 8 vCPUs (AMD EPYC).", "HSE06-D3(BJ) single point of a molecule in the DFT code, with a search for lower electronic states, 4 runs (4 atoms): 13 to 36 s each on 8 vCPUs (AMD EPYC).", "ωB97M-V single point of a molecule in the DFT code, with a search for lower electronic states, 4 runs (4 atoms): 33 to 93 s each on 8 vCPUs (AMD EPYC).", "rev-vdW-DF2 single point, with a search for lower electronic states, 3 runs (126 atoms): 29 to 46 s each on 16 vCPUs (AMD EPYC).", "RPBE single point, with a search for lower electronic states, 3 runs (126 atoms): 21 to 27 s each on 16 vCPUs (AMD EPYC).", "HSE06-D3(BJ) single point, with a search for lower electronic states, 3 runs (126 atoms): 12 to 16 s each on one H200.", "ωB97M-V single point, with a search for lower electronic states (126 atoms): 22 s on one H100.", "rev-vdW-DF2 single points on 4 structures in the DFT code, with a search for lower electronic states (130 atoms): 136 s on 16 vCPUs (AMD EPYC).", "RPBE single points on 4 structures in the DFT code, with a search for lower electronic states (130 atoms): 108 s on 16 vCPUs (AMD EPYC).", "HSE06-D3(BJ) single points on 4 structures in the DFT code, with a search for lower electronic states (130 atoms): 48 s on one H100.", "ωB97M-V single points on 4 structures in the DFT code, with a search for lower electronic states (130 atoms): 97 s on one H100.", "r²SCAN+rVV10 force constants by finite differences in the DFT code, 5 runs (126 to 130 atoms): 442 to 623 s each on 16 vCPUs (AMD EPYC).", "r²SCAN+rVV10 force constants by finite differences in the DFT code, 2 runs (4 atoms): 57 to 83 s each on 8 vCPUs (AMD EPYC).", "search for bound states with the learned potential PET-MAD and D3(BJ) (130 atoms): 320 s on 16 vCPUs (AMD EPYC).", "ωB97M-V single point, with a search for lower electronic states, 2 runs (126 atoms): 25 to 28 s each on one H200.", "search for low forms with the learned potential PET-MAD and D3(BJ) (126 atoms): 1,350 s on 16 vCPUs (AMD EPYC).", "r²SCAN+rVV10 relaxation of a molecule in the DFT code, with the learned potential OrbMol-v2 choosing the steps, 2 runs (4 atoms): 14 to 22 s each on 16 vCPUs (AMD EPYC)."]}